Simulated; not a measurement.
{"formula": "Sc2CS", "space_group": "R-3m", "property": "plasma frequency and Fermi velocity", "method": {"name": "r²SCAN", "program": "The DFT code and BoltzTraP2 26.3.1", "known_error": "In our tests on 28 metals, its plasma frequencies missed the measured ones by 13% in the median and were mostly too high, most of all in the magnets Fe and FeSn, at 1.7 and 2.6 times the measured."}, "notes": ["BoltzTraP2 interpolated the bands from 968 irreducible k-points. The sums over the Fermi surface are at 300 K, without spin–orbit coupling. The plasma frequency is Drude's, unscreened. All electrons are taken to have one mean free path λ, which isn't calculated. Correlations that make electrons heavier are left out."], "caution": "Some of these results are doubtful; see the notes after them.", "structure": {"cell": {"a": 3.452, "c": 17.735}, "sites": [["Sc", "6c", 0, 0, 0.2643], ["C", "3a", 0, 0, 0], ["S", "3b", 0, 0, 0.5]], "relaxed_in": "r²SCAN", "starting_structure": "a calculated one from the Alexandria database"}, "values": {"plasma_frequency_eV": 0.69, "rms_fermi_velocity_1e5_m_per_s": 3.19, "resistivity_times_mean_free_path_1e-16_ohm_m2": 337, "lowest_plasma_frequency_eV": 0.65, "highest_plasma_frequency_eV": 0.72, "resistivity_times_mean_free_path_along_best_axis_1e-16_ohm_m2": 321, "resistivity_times_mean_free_path_along_worst_axis_1e-16_ohm_m2": 377}, "ground_state": {"method": "r²SCAN", "program": "dft", "energy_above_hull_meV_per_atom": 0, "magnetic_order": "none"}, "notes_on_the_results": {"notes": ["The plasma frequency is 0.72 eV in the ab plane and 0.65 along c, with a root mean square of 0.69. On their own k-mesh, these sums have 0.028 states per eV and atom at the Fermi level.", "The resistivity times λ is 321 × 10⁻¹⁶ Ω m² in the ab plane and 377 along c, with a harmonic mean of 337.", "In this method it has few carriers, whose number rests on a slight overlap of the bands, so these figures are only rough.", "The remaining notes are on the crystal's structure and ground state.", "The ground state's bands, in r²SCAN, touch or overlap only slightly, and that functional can close a real gap."]}, "run_times": {"this_property": ["r²SCAN single point with band energies, 4 runs (4 atoms, 864 k-points): from 7 s (bands at 132 k-points) to 11 s (bands at 320 k-points) on 4 vCPUs (AMD EPYC), summing to 37 s.", "r²SCAN single point with band energies (4 atoms, 864 k-points, bands at 968 k-points): 6 s on 16 vCPUs (AMD EPYC).", "BoltzTraP2, band interpolation and Boltzmann transport, 3 runs (4 atoms, 4 bands): from 5 s (132 irreducible k-points) to 9 s (968 irreducible k-points) on 4 vCPUs (AMD EPYC), summing to 20 s.", "Together these used 5.4 vCPU-minutes."]}}